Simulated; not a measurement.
{"formula": "Cs2NaSmCl6", "space_group": "Fm-3m", "property": "band gap", "method": {"name": "HSE06, without phonons or spin–orbit coupling", "program": "our DFT code"}, "notes": ["Real 4f levels can lie within the gap, and absorb light below it.", "The remaining notes are on the crystal's structure and ground state.", "Sm is calculated as trivalent, with its 4f electrons held in the core, so their moment and levels are left out. Its PAW file is pslibrary's, regenerated with an added f projector that was set by agreement with VASP."], "structure": {"cell": {"a": 10.742}, "sites": [["Cs", "8c", 0.25, 0.25, 0.25], ["Na", "4a", 0, 0, 0], ["Sm", "4b", 0.5, 0.5, 0.5], ["Cl", "24e", 0.2511, 0, 0]], "relaxed_in": "r²SCAN+rVV10", "starting_structure": "a calculated one from the Materials Project"}, "values": {"band_gap_eV": 6.4, "gap_type": "direct", "valence_top_at": "Γ", "conduction_bottom_at": "Γ", "least_direct_gap_eV": 6.4}, "measured": ["Measured on Cs2NaSmCl6 (Fm-3m): optical gap 4.71 eV (nanostructure, UV-vis absorption)."], "ground_state": {"method": "r²SCAN+rVV10", "program": "our DFT code", "energy_above_hull_meV_per_atom": 0, "band_gap_eV": 5.52, "magnetic_order_without_4f_moments": "none"}, "notes_on_the_results": {"on_the_method": {"known_error": "In our tests on 19 halides to which it gave over 6 eV, HSE06 was 2 eV narrower than the measured gap on average."}}, "run_times": {"this_property": ["Our DFT code, HSE06 single point with band energies (10 atoms, 16 k-points, bands at 2 k-points): 24 s on 16 vCPUs (AMD EPYC)."]}}